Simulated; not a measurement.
{"property": "formation energy and charge levels of a defect in a 2D semiconductor or insulator", "host": "monolayer HfS₂ (1T)", "formula": "HfS2", "defect": "Co on a site of Hf beside a vacancy on a site of S", "symbol": "Co_Hf–v_S", "series": ["Atoms on a site of Hf, beside a vacancy on a site of S, in monolayer HfS₂, with what is put in changing", "Monolayers with Co on the site of a cation beside a vacancy on the site of an anion, with the host changing"], "method": "Plane-wave PAW DFT in our DFT code, on a free-standing monolayer that repeats only in its plane, with no symmetry and no vibrations. r²SCAN+rVV10 made 67 rough relaxations in a cell of 36 sites at one k-point, from different sites, remade bonds, random moves and net spins, and from the lowest neutral shapes among 120 relaxations in a learned potential. The search had no starts from the learned potential PET-MAD. In 3,051 other cases its starts gave a neutral form over 0.1 eV (4% of a typical gap) below the other first starts' in 1.0%, and such a form of another defect in 2.4%. That test covered only neutral states. r²SCAN+rVV10 relaxed the lowest few at each charge in the main cell of 108 sites at Γ, and HSE06, which has no dispersion here, relaxed the lowest few of those, and each charge's shape at the next. r²SCAN+rVV10 also tried HSE06's lowest. rev-vdW-DF2 relaxed only r²SCAN+rVV10's lowest, or failing that HSE06's. Each of these three functionals has its own lattice, which is held. Forces were brought under 0.025 eV/Å. The charges from −2 to +2 were tried. The screened hybrid is a single point on HSE06's structure. It is r²SCAN with a share of exact exchange that follows the sheet's calculated screening, from 10% at short range to 100% at long range. Spin–orbit coupling is only in the values that name it, which are single points with any moment along the normal. Each listed charge's lowest state in the main cell was tested by our DFT code's search for lower electronic states. A charged cell is corrected to a lone defect by our own form of the dielectric-slab correction (after Komsa and others, Phys. Rev. X 4, 031044), with r²SCAN+rVV10's static polarisabilities and the far atoms' potentials.", "lab_check_and_known_error": "This kind missed its lab check for levels, sites and ionisation energies, and passed it for the type of doping. The levels were measured by tunnelling in Mo and W dichalcogenides on substrates, while these sheets are free, and are themselves uncertain by 0.1 to 0.35 eV. With spin–orbit shifts added, HSE06's one-electron levels missed 21 measured depths by 0.30 eV on average (14% of the gap, against a mark of 10%), mostly by being shallower, and ordered 87% of clearly different pairs rightly. Its charge transition levels missed 12 by 0.29 eV (15%), the screened hybrid's by 0.27 (14%), and both ordered only 55% rightly. HSE06 had the measured type of doping in 24 of 26 cases, and the site, shape or spin in 10 of 14, some of them measured on thicker crystals, and two hosts' ionisation energies missed by 3% on average. Before doubtful measurements were set aside those were 25 of 29, 10 of 15 and, for three hosts, 6%. No formation energy was checked against a measurement. In r²SCAN+rVV10, and mostly in Mo and W dichalcogenides, a cell about twice as large moved formation energies and levels by 0.02 eV on average (under 1% of the mean energy or gap), though a shallow carrier's can move by 0.2. In that functional VASP repeated 49 formation energies to 0.02 eV on average (0.7% of their mean size), and 99 levels to under 0.01 eV (0.3% of the gap). In 59 cases from across this kind, a search with three times the starts found an HSE06 state that was over 0.1 eV lower (4% of a typical gap) at 10 of 195 charges, by up to 0.85 eV, though at none in a Mo or W dichalcogenide.", "definitions": "A defect counts as named while its guests stay near their sites and no other atom leaves its own by most of a bond. Other defects of the same atoms, such as swaps, weren't searched in full. Charge transition levels are thermodynamic, between the lowest shapes and spins found at each charge, and include the weakly screened energy of charging a sheet in vacuum. Of the band gaps, only the screened hybrid's and G₀W₀'s have that energy too, so a level just beyond another method's edge (a negative depth) can be inside a free sheet's gap. The screened hybrid's depths can be a few tenths of an eV too large, as its gap is mostly wider than G₀W₀'s and lacks spin–orbit coupling. A substrate or a dielectric would narrow the gap, and make donors and acceptors shallower. A carrier spreads over the cell if its mean weight on the outer half of the atoms is over 60% of that on all. A charge that is only such a carrier isn't counted, and a method that doesn't hold a charge has no value for its levels. A defect that is positive at mid-gap acts as a donor, and one that is negative as an acceptor, while a neutral one may still be a deep trap. There two charges are given where a level lies within 0.1 eV, and a neutral defect's spread carrier counts as given up. The screening length is 2π times the in-plane polarisability. One-electron levels are Kohn–Sham eigenvalues above that method's valence band, aligned by the far atoms with no charge correction. They're among the ten bands on either side of the last filled one, less those that spread over the cell. Without spin or spin–orbit coupling each holds two electrons. HSE06's solid reservoirs have r²SCAN+rVV10's cells, which are scaled to its own minimum unless they hold layers, chains or molecules. In a limit that is rich in one of the host's elements, the monolayer sets the other's, and no further compound is considered. A method in which the monolayer is unstable against its elements has no such limits. Heights count from the bent sheet, and nearest atoms are in Å from the defect's middle, with z along the normal. Moments are Hirshfeld's. A small v is a vacancy.", "notes": ["The functionals differ over magnetic metals, and HSE06 suits them least, so formation energies from metallic Co are less sure, though the levels don't rest on that. In HSE06, r²SCAN+rVV10 and rev-vdW-DF2 that metal has 2.0, 1.7 and 1.6 μB, and a cohesion of 3.2, 4.9 and 5.2 eV an atom.", "Co_Hf–v_S(+2) is counted, in r²SCAN+rVV10 and the runs that start from it, with a net spin of 3 μB.", "Co_Hf–v_S(+2) has opposed moments in HSE06, which favours them, so it may be a broken-symmetry stand-in for the true spin state. Its largest moment is 1.9 μB there, and 2.0 in r²SCAN+rVV10.", "At the charge -2, HSE06 didn't hold a further electron at the defect.", "In the screened hybrid the charge +2 isn't listed as stable, since it's the lowest only at Fermi levels where the perfect sheet itself traps carriers, or within 0.05 eV of those."], "host_values": {"lattice_constants_Å": {"HSE06": [3.649], "r²SCAN+rVV10": [3.633], "rev-vdW-DF2": [3.629]}, "bonds_in_HSE06_Å": {"Hf–S": [2.55]}, "band_gap_eV": {"HSE06": 2.18, "screened hybrid": 3.05, "r²SCAN+rVV10": 1.63, "rev-vdW-DF2": 1.22, "r²SCAN+rVV10 with spin–orbit coupling": 1.56, "G₀W₀ from r²SCAN, on HSE06's structure": 3.04}, "valence_band_from_the_vacuum_eV": {"HSE06": -7.06, "screened hybrid": -7.5, "r²SCAN+rVV10": -6.71, "rev-vdW-DF2": -6.52, "r²SCAN+rVV10 with spin–orbit coupling": -6.64}, "static_screening_length_in_r²SCAN+rVV10_Å": 101.8, "carriers_trapped_by_the_perfect_sheet": {"about": "In the same cells and methods, the sheet with no defect was searched for a pair of holes or of electrons that traps itself, from joined atoms and broken bonds, and in HSE06 for a single carrier, from a few distortions. A positive depth means that they are lower trapped than in the band, and a negative one that the state is metastable. No barrier to trapping was calculated, and none of this was checked against a measurement.", "states": [{"carriers": "two holes", "structure_in_HSE06": "Of the host's atoms, these have drawn together: S–S from 3.65 to 2.09 Å. Of the host's atoms, these have drawn apart: Hf–S from 2.55 to 3.66 Å (×2). The sheet bends by 0.2 Å across the cell.", "transition": "(+2/0)", "above_the_valence_band_eV": {"HSE06": -0.27, "screened hybrid": 0.06, "r²SCAN+rVV10": -0.7}}]}, "formation_energy_eV_per_formula_unit": {"HSE06": -5.32, "r²SCAN+rVV10": -5.21, "rev-vdW-DF2": -4.72}}, "formation_energy_when_neutral_eV": {"from hcp Co, hcp Hf and α-S": {"HSE06": 5.64, "r²SCAN+rVV10": 6.69, "rev-vdW-DF2": 6.7}, "on the two limits": "They are lower bounds, since a guest's own compounds with the host's elements may form first, which can raise them by several eV.", "Hf-rich, with Co from hcp Co": {"HSE06": 2.98, "r²SCAN+rVV10": 4.09, "rev-vdW-DF2": 4.34}, "S-rich, with Co from hcp Co": {"HSE06": 0.32, "r²SCAN+rVV10": 1.49, "rev-vdW-DF2": 1.98}}, "energy_to_part_it_into_its_two_neutral_defects_eV": {"HSE06": 3.99, "r²SCAN+rVV10": 2.98, "rev-vdW-DF2": 1.84}, "charge_with_the_Fermi_level_at_mid_gap": {"HSE06": "0", "screened hybrid": "0", "r²SCAN+rVV10": "0", "rev-vdW-DF2": "+1 or 0"}, "charges_stable_within_the_gap": {"HSE06": [1, 0], "screened hybrid": [1, 0, -1]}, "charge_transition_levels": [{"transition": "(+2/+1)", "from_the_vacuum_eV": {"HSE06": -7.51, "screened hybrid": -7.49, "r²SCAN+rVV10": -7.18, "rev-vdW-DF2": -6.89, "r²SCAN+rVV10 with spin–orbit coupling": -7.18}, "above_the_valence_band_eV": {"HSE06": -0.45, "screened hybrid": 0.0, "r²SCAN+rVV10": -0.48, "rev-vdW-DF2": -0.37, "r²SCAN+rVV10 with spin–orbit coupling": -0.54}, "below_the_conduction_band_eV": {"HSE06": 2.63, "screened hybrid": 3.05, "r²SCAN+rVV10": 2.1, "rev-vdW-DF2": 1.6, "r²SCAN+rVV10 with spin–orbit coupling": 2.1}, "notes_on_the_results": {"caution": ["In HSE06 and the screened hybrid the perfect sheet's own level for trapped holes is deeper than this one or within 0.2 eV of it, so in this step the defect holds them little better, if at all. At the charge +2, r²SCAN+rVV10 has another shape or spin than HSE06, and rev-vdW-DF2 starts from that."]}}, {"transition": "(+1/0)", "from_the_vacuum_eV": {"HSE06": -6.68, "screened hybrid": -6.6, "r²SCAN+rVV10": -6.29, "rev-vdW-DF2": -5.95, "r²SCAN+rVV10 with spin–orbit coupling": -6.29}, "above_the_valence_band_eV": {"HSE06": 0.38, "screened hybrid": 0.89, "r²SCAN+rVV10": 0.42, "rev-vdW-DF2": 0.57, "r²SCAN+rVV10 with spin–orbit coupling": 0.35}, "below_the_conduction_band_eV": {"HSE06": 1.8, "screened hybrid": 2.16, "r²SCAN+rVV10": 1.21, "rev-vdW-DF2": 0.65, "r²SCAN+rVV10 with spin–orbit coupling": 1.21}}, {"transition": "(0/-1)", "from_the_vacuum_eV": {"HSE06": -4.84, "screened hybrid": -5.06, "r²SCAN+rVV10": -5.27, "rev-vdW-DF2": -5.66, "r²SCAN+rVV10 with spin–orbit coupling": -5.27}, "above_the_valence_band_eV": {"HSE06": 2.22, "screened hybrid": 2.43, "r²SCAN+rVV10": 1.43, "rev-vdW-DF2": 0.86, "r²SCAN+rVV10 with spin–orbit coupling": 1.37}, "below_the_conduction_band_eV": {"HSE06": -0.03, "screened hybrid": 0.62, "r²SCAN+rVV10": 0.19, "rev-vdW-DF2": 0.36, "r²SCAN+rVV10 with spin–orbit coupling": 0.19}}], "agreement_of_the_methods": "HSE06, r²SCAN+rVV10 and rev-vdW-DF2 agree on the sign of the formation energy from the elements, and span 1.06 eV, or 16% of the largest. HSE06, screened hybrid, r²SCAN+rVV10 and rev-vdW-DF2 agree on its charge at mid-gap, though a level lies close to there. From the vacuum, the 4 functionals' (+2/+1) levels span 0.62 eV, or 28% of HSE06's gap. From the vacuum, the 4 functionals' (+1/0) levels span 0.73 eV, or 33% of HSE06's gap. From the vacuum, the 4 functionals' (0/-1) levels span 0.82 eV, or 38% of HSE06's gap.", "states": [{"charge": 2, "method": "HSE06", "net_spin_μB": 1, "structure": "One Co lies 0.19 Å along the normal and 0.13 Å sideways from a site of Hf, with 5 S at 2.30 Å. A site of S is empty, and around it Hf–Hf is 4.14 Å, against 3.65 Å in the perfect sheet. The two sites are 2.55 Å apart. The sheet bends by 0.2 Å across the cell.", "largest_moments_μB": ["Co 1.94", "S -0.33", "S -0.23", "S -0.21"], "Bader_charges_e": ["Co +0.97"], "one_electron_levels_in_the_gap_eV": {"HSE06": ["0.71: up, empty, 83% on S, 11% on Co, 6% on Hf", "1.26: up, empty, 66% on S, 21% on Co, 13% on Hf", "2.13: down, empty, 42% on Hf, 35% on S, 23% on Co"], "r²SCAN+rVV10 with spin–orbit coupling": ["0.36: empty", "0.44: empty", "0.70: empty", "0.90: empty"]}, "charge_correction_eV": 1.88, "nearest_atoms": ["Co 0.00 -1.12 -0.30", "S 1.61 -1.93 1.13", "S -1.61 -1.92 1.15", "S -1.64 0.03 -1.43", "S 1.64 0.03 -1.42", "S 0.01 -3.15 -1.41", "Hf 2.07 2.31 -0.42", "Hf -2.07 2.31 -0.41", "S 1.83 4.16 1.23", "S -1.82 4.16 1.23", "S 3.56 1.16 1.23", "S -3.55 1.17 1.24", "Hf -1.84 -4.22 0.02", "S 0.00 3.17 -1.56", "Hf -3.63 -0.99 -0.16", "Hf 3.64 -0.99 -0.17", "Hf 1.86 -4.24 0.02"], "next_states_found": [{"higher_by_eV": {"HSE06": 0.12}, "net_spin_μB": 3, "structure": "One Co lies 0.22 Å along the normal and 0.34 Å sideways from a site of Hf, with 5 S at 2.26, 2.29 (×2) and 2.32 (×2) Å and 2 Hf at 3.42 Å. Around a taken site of Hf, S–S has closed from 3.65 to 3.21 Å (×2). A site of S is empty, and around it Hf–Hf is 4.12 Å, against 3.65 Å in the perfect sheet. The two sites are 2.55 Å apart."}]}, {"charge": 1, "method": "HSE06", "net_spin_μB": 2, "structure": "One Co lies 0.14 Å along the normal and 0.25 Å sideways from a site of Hf, with 5 S at 2.33 (×2), 2.35 (×2) and 2.43 Å and 4 Hf at 3.40 (×2) and 3.59 (×2) Å. A site of S is empty, and around it Hf–Hf is 4.13 Å, against 3.65 Å in the perfect sheet. The two sites are 2.55 Å apart.", "largest_moments_μB": ["Co 2.13", "S 0.10", "S -0.07", "S -0.07", "S -0.05", "S -0.05"], "Bader_charges_e": ["Co +1.00"], "one_electron_levels_in_the_gap_eV": {"HSE06": ["1.22: up, empty, 66% on S, 22% on Co, 12% on Hf"], "r²SCAN+rVV10 with spin–orbit coupling": ["0.86: empty", "1.04: empty", "1.47: empty"]}, "charge_correction_eV": 0.47, "nearest_atoms": ["Co 0.00 -1.18 -0.25", "S 1.65 -1.94 1.24", "S -1.65 -1.94 1.24", "S 1.62 0.07 -1.35", "S -1.62 0.07 -1.35", "S 0.00 -3.16 -1.65", "Hf 2.07 2.35 -0.35", "Hf -2.06 2.35 -0.36", "Hf -1.77 -4.08 -0.17", "Hf 1.77 -4.08 -0.17", "S -1.82 4.22 1.28", "S 1.82 4.22 1.28", "S 3.57 1.24 1.30", "S -3.57 1.24 1.30", "Hf 3.58 -0.94 -0.05", "Hf -3.58 -0.94 -0.05", "S 0.00 3.23 -1.51"], "next_states_found": [{"higher_by_eV": {"HSE06": 0.36}, "net_spin_μB": 4, "structure": "One Co lies 0.26 Å along the normal and 0.38 Å sideways from a site of Hf, with 5 S at 2.23 and 2.42 (×4) Å and 4 Hf at 3.37 (×2) and 3.61 (×2) Å. A site of S is empty, and around it Hf–Hf is 4.14 Å, against 3.65 Å in the perfect sheet. The two sites are 2.55 Å apart. The sheet bends by 0.2 Å across the cell."}, {"higher_by_eV": {"HSE06": 0.48}, "net_spin_μB": 0, "structure": "One Co lies 0.08 Å along the normal and 0.24 Å sideways from a site of Hf, with 5 S at 2.21, 2.29 (×2) and 2.31 (×2) Å and 4 Hf at 3.43 (×2) and 3.56 (×2) Å. Around a taken site of Hf, S–S has closed from 3.65 to 3.17 Å. A site of S is empty, and around it Hf–Hf is 4.11 Å, against 3.65 Å in the perfect sheet. The two sites are 2.54 Å apart."}]}, {"charge": 0, "method": "HSE06", "net_spin_μB": 3, "structure": "One Co lies 0.21 Å along the normal and 0.31 Å sideways from a site of Hf, with 5 S at 2.38, 2.47 (×2) and 2.50 (×2) Å and 4 Hf at 3.32 (×2) and 3.55 (×2) Å. A site of S is empty, and around it Hf–Hf is 4.16 Å, against 3.65 Å in the perfect sheet. The two sites are 2.55 Å apart.", "largest_moments_μB": ["Co 2.60", "S 0.06", "S 0.06", "S 0.06", "S 0.06", "S 0.06"], "Bader_charges_e": ["Co +1.04"], "one_electron_levels_in_the_gap_eV": {"HSE06": ["0.10: up, filled, 79% on S, 12% on Co, 8% on Hf"], "r²SCAN+rVV10 with spin–orbit coupling": ["0.03: filled", "0.09: filled", "0.31: filled", "1.52: empty"]}, "nearest_atoms": ["Co 0.00 -1.21 -0.30", "S 0.00 -3.20 -1.60", "S 1.76 -1.94 1.32", "S -1.76 -1.94 1.32", "S -1.71 0.16 -1.44", "S 1.71 0.16 -1.44", "Hf -2.08 2.36 -0.43", "Hf 2.08 2.36 -0.43", "Hf 1.78 -4.01 -0.06", "Hf -1.78 -4.01 -0.06", "Hf 3.53 -0.90 -0.06", "Hf -3.53 -0.90 -0.06", "S -1.83 4.25 1.25", "S 1.83 4.25 1.25", "S 3.57 1.30 1.28", "S -3.57 1.30 1.28", "S 0.00 3.27 -1.54"], "next_states_found": [{"higher_by_eV": {"HSE06": 0.57}, "net_spin_μB": 1, "structure": "One Co lies 0.08 Å along the normal and 0.29 Å sideways from a site of Hf, with 5 S at 2.36, 2.38 (×3) and 2.47 Å and 4 Hf at 3.30 (×2) and 3.52 (×2) Å. A site of S is empty, and around it Hf–Hf is 4.12 Å, against 3.65 Å in the perfect sheet. The two sites are 2.55 Å apart."}]}, {"charge": -1, "method": "HSE06", "net_spin_μB": 2, "structure": "One Co lies 0.75 Å sideways from a site of Hf, with 4 S at 2.34, 2.36 and 2.40 (×2) Å and 3 Hf at 2.83, 3.07 and 3.19 Å. From it, that site's other neighbours are 1 S at 3.39 Å. A site of S is empty, and around it Hf–Hf is 4.15 Å, against 3.65 Å in the perfect sheet. The two sites are 2.54 Å apart. The sheet bends by 0.2 Å across the cell.", "largest_moments_μB": ["Co 1.99"], "Bader_charges_e": ["Co +0.63"], "one_electron_levels_in_the_gap_eV": {"HSE06": ["0.04: up, filled, 82% on S, 9% on Co, 8% on Hf", "0.30: up, filled, 66% on S, 24% on Co, 11% on Hf", "0.30: down, filled, 61% on Co, 29% on S, 10% on Hf", "0.47: down, filled, 66% on Co, 27% on S, 7% on Hf", "0.77: down, filled, 59% on Co, 28% on S, 13% on Hf"], "r²SCAN+rVV10 with spin–orbit coupling": ["0.07 (×2): filled", "0.40: filled", "0.43: filled", "0.71: filled", "0.74: filled"]}, "charge_correction_eV": 0.47, "nearest_atoms": ["Co -0.16 -1.39 -0.04", "S -1.42 0.27 -1.23", "S 1.87 -1.65 1.20", "S 0.05 -3.07 -1.66", "S -1.76 -1.93 1.60", "Hf -1.62 -3.81 -0.01", "S 2.10 0.44 -1.78", "Hf -1.89 2.51 -0.36", "Hf 1.84 -3.73 -0.12", "Hf 2.25 2.53 -0.61", "Hf -3.28 -0.75 0.09", "Hf 3.65 -0.67 -0.26", "S -1.64 4.43 1.26", "S 2.00 4.40 1.17", "S 3.70 1.48 1.14", "S -3.40 1.49 1.37", "S 0.12 3.47 -1.58", "S 0.19 -4.94 1.41", "S -3.52 -2.80 -1.40"]}], "run_times": ["r²SCAN+rVV10 single point in our DFT code (36 atoms): 14 s on 4 vCPUs (AMD EPYC).", "r²SCAN+rVV10 rough relaxations of the search, up to eight in turn, in our DFT code, 18 runs (35 atoms): 84 to 1,275 s each on 4 vCPUs (AMD EPYC 9755).", "relaxations with a learned potential, and not DFT (35 atoms): 6 s on one shared H100.", "r²SCAN+rVV10 single point in our DFT code, 6 runs (107 to 108 atoms): 45 to 375 s each on 16 vCPUs (AMD EPYC, AMD EPYC 9755).", "r²SCAN+rVV10 relaxation in our DFT code, 10 runs (107 atoms): 266 to 1,935 s each on 16 vCPUs (AMD EPYC 9755, Intel Xeon 6975P-C, Intel Xeon Platinum 8488C).", "HSE06 single point in our DFT code (108 atoms): 17 s on one H200.", "HSE06 relaxation in our DFT code, 19 runs (107 atoms): 13 to 65 s each on one H100.", "HSE06 search for a lower electronic state in our DFT code, 4 runs (107 atoms): 53 to 84 s each on one H100.", "r²SCAN+rVV10 search for a lower electronic state in our DFT code, 5 runs (107 atoms): 629 to 3,076 s each on 16 vCPUs (AMD EPYC 9755).", "screened hybrid single point in our DFT code (108 atoms): 819 s on 16 vCPUs (AMD EPYC).", "screened hybrid single point with a search for a lower electronic state in our DFT code, 4 runs (107 atoms): 173 to 264 s each on one H100.", "rev-vdW-DF2 single point in our DFT code (108 atoms): 30 s on 16 vCPUs (AMD EPYC).", "rev-vdW-DF2 relaxation with a search for a lower electronic state in our DFT code, 4 runs (107 atoms): 330 to 464 s each on 16 vCPUs (AMD EPYC 9755).", "r²SCAN+rVV10 spin–orbit single point in our DFT code (108 atoms): 107 s on 32 vCPUs (AMD EPYC).", "r²SCAN+rVV10 spin–orbit single point with a search for a lower electronic state in our DFT code, 4 runs (107 atoms): 56 to 76 s each on one H100."]}